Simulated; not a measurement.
{"formula": "BiMnCrO6", "space_group": "P4_2nm", "property": "effective masses", "method": {"name": "r²SCAN+U without spin–orbit coupling or phonons, as the bare bands' conductivity masses, averaged over each edge's carriers at 300 K", "program": "The DFT code and BoltzTraP2 26.3.1"}, "notes": ["A carrier's mass is the harmonic mean over directions.", "The distance to the next band is the least at one k-point, among the states within 0.1 eV of the edge.", "Spin–orbit coupling on its heavy atoms can change the masses markedly.", "The moments are held in their order, which a real crystal may have lost at 300 K. Another order, even of nearly the same energy, can halve or double a heavy mass.", "Values are capped at 50 mₑ. A heavier mass is only rough, and the interpolation's noise can make it far too light.", "These masses can depend strongly on the U, and with the same U two codes differed by a quarter in one of our tests. Real carriers in such a crystal may hop as small polarons, which are left out.", "The remaining notes are on the crystal's structure and ground state.", "In our tests on oxides, the gap in r²SCAN with a U missed measured ones by 0.5 eV on average, and was about as often too wide as too narrow.", "r²SCAN+U can choose the wrong magnetic order, or give one to a crystal that really has none."], "caution": "Some of these results are doubtful; see the notes after them.", "values": {"electron_mass_mₑ": 0.59, "electron_masses_by_direction_mₑ": {"in the ab plane": 0.53, "along c": 0.78}, "electron_density_of_states_mass_mₑ": 0.6, "effective_density_of_conduction_states_at_300_K_per_cm3": 1.2e+19, "conduction_bottom_at": "M", "distance_to_the_next_conduction_band_of_its_spin_eV": 0.92, "hole_mass_mₑ": 3.6, "hole_masses_by_direction_mₑ": {"in the ab plane": 2.4, "along c": "over 50"}, "hole_density_of_states_mass_mₑ": 5.1, "effective_density_of_valence_states_at_300_K_per_cm3": 2.9e+20, "valence_top_at": "M", "distance_to_the_next_valence_band_of_its_spin_eV": 0.39}, "structure": {"cell": {"a": 4.617, "c": 9.213}, "sites": [["Bi", "2a", 0, 0, 0], ["Mn", "2a", 0, 0, 0.3343], ["Cr", "2a", 0, 0, 0.6671], ["O", "4c", 0.1794, 0.1794, 0.4957], ["O", "4c", 0.1964, 0.1964, 0.18], ["O", "4c", 0.2059, 0.2059, 0.8256]], "relaxed_in": "r²SCAN+U (U = 1.7 eV on Mn and 1 eV on Cr)", "starting_structure": "a calculated one from the Alexandria database"}, "ground_state": {"method": "r²SCAN+U", "program": "dft", "energy_above_hull_meV_per_atom": 101, "magnetic_order": "antiferromagnetic"}, "notes_on_the_results": {"notes": ["Holes, whose edge lies at M: 2.43 mₑ in the ab plane and 9700 along c, with a harmonic mean of 3.64. Their density-of-states mass, with all bands and valleys, is 5.14 mₑ. At the edge's own wavevector, the next band of its spin lies 0.68 eV lower. Among the states within 0.1 eV of the edge, that vertical distance falls to about 0.39 eV.", "The gap of these bands, 0.15 eV, is well under HSE06's, 1.28, but HSE06 can overstate the gaps of such compounds, so either may be the nearer.", "The real crystal may be a metal, without these band edges."], "on_the_method": {"known_error": "We have no test on magnets or on bands as narrow as its holes', whose masses depend strongly on the functional and the U, and whose real carriers often hop as small polarons."}}, "run_times": {"this_property": ["r²SCAN+U single point with band energies, 7 runs (18 atoms, 192 k-points, spin-polarised): from 25 s (bands at 1 k-point) to 2.3 min (bands at 320 k-points) on 16 vCPUs (Intel Xeon), summing to 8.6 min.", "BoltzTraP2, band interpolation and Boltzmann transport (18 atoms, 6 bands, 352 irreducible k-points): 16 s on 4 vCPUs (AMD EPYC).", "Together these used 2.3 vCPU-hours."]}}